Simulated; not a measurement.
{"formula": "Sc3Zn4Al2", "space_group": "C2/m", "property": "plasma frequency and Fermi velocity", "method": {"name": "r²SCAN", "program": "The DFT code and BoltzTraP2 26.3.1", "known_error": "In our tests on 28 metals, its plasma frequencies missed the measured ones by 13% in the median and were mostly too high, most of all in the magnets Fe and FeSn, at 1.7 and 2.6 times the measured."}, "notes": ["BoltzTraP2 interpolated the bands from 988 irreducible k-points. The sums over the Fermi surface are at 300 K, without spin–orbit coupling. The plasma frequency is Drude's, unscreened. All electrons are taken to have one mean free path λ, which isn't calculated. Correlations that make electrons heavier are left out.", "These are the figures of the magnetic order that is given, and can change much with that order."], "caution": "The crystal's structure or ground state is in some doubt; see the notes after the results.", "structure": {"cell": {"a": 9.904, "b": 4.348, "c": 8.2, "beta": 116.53}, "sites": [["Sc", "2a", 0, 0, 0], ["Sc", "4i", 0.3348, 0, 0.3289], ["Zn", "4i", 0.0711, 0, 0.4069], ["Zn", "4i", 0.2909, 0, 0.9604], ["Al", "4i", 0.3877, 0, 0.7221]], "relaxed_in": "r²SCAN", "starting_structure": "a calculated one from the Alexandria database"}, "values": {"plasma_frequency_eV": 3.92, "rms_fermi_velocity_1e5_m_per_s": 4.39, "resistivity_times_mean_free_path_1e-16_ohm_m2": 15.0, "lowest_plasma_frequency_eV": 3.56, "highest_plasma_frequency_eV": 4.26, "resistivity_times_mean_free_path_along_best_axis_1e-16_ohm_m2": 13.0, "resistivity_times_mean_free_path_along_worst_axis_1e-16_ohm_m2": 18.3, "spin_polarisation_of_current_percent": -4}, "ground_state": {"method": "r²SCAN", "program": "dft", "energy_above_hull_meV_per_atom": 6, "magnetic_order": "ferromagnetic", "kind_of_order_is_decided_in_this_method": false}, "notes_on_the_results": {"notes": ["The plasma frequency is 4.26 eV at 14° from the normal to the bc plane, 3.93 at 14° from c and 3.56 along b, with a root mean square of 3.92.", "The resistivity times λ is 13.0 × 10⁻¹⁶ Ω m² at 15° from the normal to the bc plane, 14.5 at 15° from c and 18.3 along b, with a harmonic mean of 15.0.", "The mean plasma frequency is 2.72 eV for the majority spin and 2.83 eV for the minority spin, which add in squares. In these sums the two spins have 0.30 and 0.24 states per eV and atom, with root-mean-square velocities of 4.10 and 4.72 × 10⁵ m/s. With one relaxation time, the current's spin polarisation is 4%, in favour of the minority spin.", "The remaining notes are on the crystal's structure and ground state.", "The magnetic order is undecided, since the lowest states are too close to rank with confidence. DFT often gives a metal weak moments that the real one lacks, so this one's may not be real."]}, "run_times": {"this_property": ["r²SCAN single point with band energies, 5 runs (9 atoms, 576 k-points, spin-polarised): from 25 s (bands at 134 k-points) to 47 s (bands at 414 k-points) on 16 vCPUs (AMD EPYC), summing to 2.9 min.", "BoltzTraP2, band interpolation and Boltzmann transport, 3 runs (9 atoms, 12 bands): from 5 s (134 irreducible k-points) to 10 s (988 irreducible k-points) on 4 vCPUs (AMD EPYC), summing to 21 s.", "Together these used 48 vCPU-minutes."]}}